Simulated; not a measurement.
{"property": "capture of carriers at a defect's level", "host": "wurtzite GaN", "formula": "GaN", "space_group": "P6_3mc", "defect": "an interstitial Ta", "symbol": "Ta_i", "level": "(+3/+2)", "series": ["Capture at the levels of Ta_i in wurtzite GaN", "Capture at the (+3/+2) level of Ta_i in wurtzite GaN, alone and with a neighbouring defect", "Capture at the (+3/+2) level of interstitials in wurtzite GaN", "Capture at the (+3/+2) level of interstitial Ta, in several hosts"], "method": "Every value is calculated by DFT, and not measured, in our plane-wave PAW DFT code. Each is under its method's name: the screened hybrid HSE06; DD-r²SCAN, which is r²SCAN with a share of 1/ε∞ = 0.184 of unscreened exact exchange; the middle-range hybrid HISS; or plain r²SCAN, whose gap is too narrow. The cell has 156 sites, on r²SCAN's lattice, with one mean-value k-point and smooth cutoffs centred on 480 eV (HSE06 and HISS) and 510 eV (DD-r²SCAN and r²SCAN). Each charge's start came from a search of many sites, shapes and spins in r²SCAN and HSE06. HSE06 relaxed those starts. To find two states that a downhill path joins, one charge's structure is then given the other charge and relaxed. Each method relaxed both states at those spins, and followed each along the line through the minima, with closed shells kept unpolarised. Lower electronic states were searched for at both minima's structures, and not at the other points. The points take a looser SCF tolerance than the default, which moved a test's energy by under 0.2 meV. Where the carrier leaves its orbital on the defect, the difference of the two curves is extended as a straight line. Levels have Kumagai and Oba's correction (Phys. Rev. B 89, 195205), and count from that method's own band edges. The ions beyond the cell are added, as a second vibration that a point charge displaces, to the relaxation energies, Huang–Rhys factors, light, barriers and cross-sections. Cross-sections follow Alkauskas, Yan and Van de Walle (Phys. Rev. B 90, 075202), on each method's anharmonic curves. All take HSE06's electron–phonon coupling with the bands within 26 meV of the edge, uncorrected for the cell's charge, and a point charge's Sommerfeld factor at HSE06's harmonic mean mass. That analysis is by our own code. There is no spin–orbit coupling, dispersion term, vibrational entropy or narrowing of the gap by vibrations.", "lab_check": {"result": "This kind missed most of the marks that were set before it was compared with measurements. Only its levels passed. The figures are HSE06's, mostly for Si, Ge and GaN, and no gate oxide or silicon nitride was checked.", "levels": "Passed in HSE06 and DD-r²SCAN, and missed in the other two. 55 of 57 were found, and missed by 0.13 eV on average (10% of the gap), and by up to 0.67. DD-r²SCAN's missed by 0.13, HISS's by 0.18 and r²SCAN's by 0.28. Differences within a host missed by 0.14 eV, which is 90% of their mean size, though those over 0.2 eV had the right sign in 93% of pairs. The only three in oxides (Ga₂O₃ and ZnO) were all about 0.4 eV too shallow (34 to 71% of their depth). HSE06's gaps of GaN and AlN are 8% too narrow, and the other hybrids' 5 to 16% too wide. Oxides' gaps may be further off.", "relaxation_energies": "Missed. 20 were too large by 0.17 eV on average (53% of the measured mean), as an offset and not a factor, and the other hybrids' were larger still. In GaN about 0.07 eV of that comes from how the measured ones are defined. Changes within a host were good to 28%, and those over 0.1 eV had the right sign in 96% of pairs. Ten phonon energies were 37% too low, largely as they leave out the ions beyond the cell.", "light": "Missed. All 16 energies were too low, by 0.45 eV on average (17%; DD-r²SCAN's missed by 12% and HISS's by 11%) and by up to 1.3 in ZnO, though changes over 0.2 eV within a host all had the right sign. Ten widths in GaN were within 11% on average, but their order was unreliable.", "cross_sections": "Missed badly. 30 of 44 got a value. The 16 that release under three times their relaxation energy were off by a median factor of 10, and by up to 10⁵. The other 14 were off by a median factor of about 6,000, and by up to 10¹⁰ or more, nearly all too low, as were all 7 at attractive centres.", "barriers": "Missed. The cross-sections' own had a value for only 11, which missed by 0.02 eV on average, or as much as their size. Of the 16 classical barriers on the curves, 8 were under 0.1 eV, and the rest were 0.12 to 2.3 eV. So a high barrier or a small cross-section here doesn't show that the real capture is slow."}, "known_error": "A random sample, of 69 levels of 25 defects, was repeated in HSE06 in a cell about twice as large, at one k-point. In gaps over 2 eV the levels moved by 0.3% of the gap on average, the relaxation energies by 1.5% of their mean and the barriers by 5% of theirs. In narrower gaps those were 1.3%, 7% and 27%, the last mostly in a few cases. Cross-sections typically moved under twofold, but at worst by over 10⁵ (in Ge). By the later, fuller set of those repeats, about one in nine distances between the minima, and one in seven Huang–Rhys factors, moved by 10% or more. Searching 26 crossings in all coordinates changed their barriers by about 20% of their mean, and lowered 5 by over 0.1 eV. In a small cell, VASP's HSE06 repeated 172 sums of the two relaxation energies to 0.3% of their mean in the wider gaps, and to 0.5% in the narrower. In one more it ended in another electronic state, and was 55% higher. A barrier that rests on an extended curve is rough. Searching 47 defects again, with three times the random moves, found a state that was over 0.1 eV lower at 5 of their 154 stable charges (3%), all in oxides.", "definitions": "Q is the mass-weighted distance along the straight line from the higher charge's minimum (x = 0) to the lower's (x = 1). A charge's relaxation energy is its energy at the other's structure above its own minimum. Its phonon energy is from the cell's curvature along Q about that minimum, and its Huang–Rhys factor counts the phonons in its relaxation. A barrier on the curves is the least classical energy at which the two states meet, with the carrier at its band's edge. Tunnelling or a crossing off the line can make a real activation energy far lower, and a repulsive centre's field adds to it. Marcus's is (released − λ)²/4λ, for the mean relaxation energy λ, where the two are within twofold. A capture is inverted if it releases more than the final charge's relaxation energy. Light's energies are vertical ones, between the level and that band's edge. They're given where they lie in the gap and both charges keep the carrier on the defect, and don't show that it glows. A width is at half height, for a Gaussian. It takes one vibration along the line for all those in the cell, and so is narrower than they would give wherever soft and stiff ones both take part. A cross-section is for direct capture by many phonons alone, into one final structure, and is the coefficient over √(3kT/m), with the density-of-states mass. It leaves out capture through excited or hydrogen-like states, other vibrations, Auger capture and light, so a real one can be far larger. The carrier is taken to be in its band, though many oxides trap holes by themselves. A host's atom between the sites, with an empty site beside it, has sometimes just swung aside by about 1 Å, with its bonds whole. A small v is a vacancy.", "notes_with_values_in_HSE06_unless_they_name_another_method": ["Some of these results are doubtful; see the notes after them."], "band_gap_eV": {"HSE06": 3.21, "DD-r²SCAN": 3.69, "HISS": 4.06, "r²SCAN": 2.36}, "level_above_valence_band_eV": {"HSE06": 2.22, "DD-r²SCAN": 2.4, "HISS": 2.52, "r²SCAN": 1.73}, "distance_between_the_minima_u½Å": {"HSE06": 4.15, "DD-r²SCAN": 4.3, "HISS": 5.31, "r²SCAN": 3.61}, "longest_move_of_an_atom_Å": {"HSE06": 0.28, "DD-r²SCAN": 0.28, "HISS": 0.36, "r²SCAN": 0.22}, "part_of_each_relaxation_energy_from_ions_beyond_the_cell_eV": 0.14, "states": [{"charge": 3, "net_spin_μB": 0, "structure_in_HSE06": "One Ta lies 0.41 Å from a 4-fold site of Ga, with 5 N at 1.96 to 2.72 Å and 1 Ga at 2.43 Å. One Ga lies between the sites, with 3 N at 1.92 to 2.00 Å, 1 Ta at 2.43 Å and 5 Ga at 2.46 to 2.49 Å. Those two atoms are 2.43 Å apart.", "relaxation_energy_eV": {"HSE06": 0.65, "DD-r²SCAN": 0.67, "HISS": 0.71, "r²SCAN": 0.61}, "phonon_energy_meV": {"HSE06": 20, "DD-r²SCAN": 20, "HISS": 19, "r²SCAN": 21}, "Huang_Rhys_factor": {"HSE06": 27.0, "DD-r²SCAN": 28.0, "HISS": 31.0, "r²SCAN": 24.0}}, {"charge": 2, "net_spin_μB": 1, "structure_in_HSE06": "One Ta lies 0.61 Å from a 4-fold site of Ga, with 5 N at 1.99 to 2.80 Å and 1 Ga at 2.43 Å. One Ga lies between the sites, with 3 N at 1.93 to 2.01 Å, 1 Ta at 2.43 Å and 5 Ga at 2.47 to 2.61 Å. Those two atoms are 2.43 Å apart.", "relaxation_is_a_rough_one_from_an_extended_curve_in": "r²SCAN", "relaxation_energy_eV": {"HSE06": 0.62, "DD-r²SCAN": 0.65, "HISS": 0.69, "r²SCAN": 0.58}, "phonon_energy_meV": {"HSE06": 14, "DD-r²SCAN": 14, "HISS": 13, "r²SCAN": 16}, "Huang_Rhys_factor": {"HSE06": 35.0, "DD-r²SCAN": 37.0, "HISS": 43.0, "r²SCAN": 29.0}}], "electron_capture": {"reaction": "Ta_i(+3) + e⁻ → Ta_i(+2)", "centre": "attractive", "energy_released_eV": {"HSE06": 1.0, "DD-r²SCAN": 1.29, "HISS": 1.54, "r²SCAN": 0.64}, "barrier_rests_on_an_extended_curve_in": "HSE06, DD-r²SCAN and r²SCAN", "barrier_on_the_curves_eV": {"HSE06": 0.08, "r²SCAN": 0.0}, "Marcus's_barrier_eV": {"HSE06": 0.05, "DD-r²SCAN": 0.15, "HISS": 0.25, "r²SCAN": 0.0}, "emitted_light_eV": {"HSE06": 0.38, "DD-r²SCAN": 0.64, "HISS": 0.85}, "its_width_at_0_K_eV": {"DD-r²SCAN": 0.34, "HISS": 0.33}, "absorbed_light_that_frees_the_carrier_eV": {"HSE06": 1.65, "DD-r²SCAN": 1.96, "HISS": 2.25, "r²SCAN": 1.25}, "doubts_on_the_cross_section": "The coupling along the line is very weak, as it is where symmetry forbids it, so other vibrations, or a band just past the edge, may carry the capture. With the coupling at Ta_i(+3) instead, HSE06 gives 5.7e-19 cm². An attractive centre often captures much faster through its hydrogen-like states.", "direct_multiphonon_cross_section_at_300_K_cm²": {"HSE06": 3.7e-17, "DD-r²SCAN": 1.8e-18, "HISS": 8.2e-20, "r²SCAN": 1.8e-16}, "its_range_among_the_hybrids_in_decades": 2.7, "in_HSE06": {"coupling_eV_per_u½Å": 0.0007, "coupling_taken_at": "Ta_i(+2)", "Sommerfeld_factor_at_300_K": 22.0, "coefficient_at_300_K_cm³_per_s": 9.6e-10, "cross_section_cm²": {"150 K": 4.7e-17, "450 K": 3.4e-17}, "its_activation_energy_near_300_K_eV": -0.01}}, "hole_capture": {"reaction": "Ta_i(+2) + h⁺ → Ta_i(+3)", "centre": "repulsive", "energy_released_eV": {"HSE06": 2.22, "DD-r²SCAN": 2.4, "HISS": 2.52, "r²SCAN": 1.73}, "barrier_on_the_curves_eV": {"DD-r²SCAN": "not found, as the level stops moving", "HISS": "not found, as the level stops moving"}, "Marcus's_barrier_eV": {"HSE06": 0.98, "DD-r²SCAN": 1.14, "HISS": 1.18, "r²SCAN": 0.54}, "emitted_light_eV": {"HSE06": 1.57, "DD-r²SCAN": 1.73, "HISS": 1.81, "r²SCAN": 1.12}, "its_width_at_0_K_eV": {"HSE06": 0.32, "DD-r²SCAN": 0.32, "HISS": 0.3, "r²SCAN": 0.33}, "absorbed_light_that_frees_the_carrier_eV": {"HSE06": 2.84, "DD-r²SCAN": 3.05, "HISS": 3.21}, "doubts_on_the_cross_section": "In HSE06 the capture releases over three times its relaxation energy, where one vibration gives far too little, and other routes usually take over. A point charge overstates the repulsion of so heavy or weakly screened a carrier.", "direct_multiphonon_cross_section_at_300_K_cm²": {"HSE06": "under 1e-24", "r²SCAN": "under 1e-24"}, "in_HSE06": {"coupling_eV_per_u½Å": 0.011, "coupling_taken_at": "Ta_i(+3)", "Sommerfeld_factor_at_300_K": 7.2e-05}}, "agreement_between_methods": {"the_level_lies": {"in the gap's upper half": "HSE06, DD-r²SCAN, HISS and r²SCAN"}, "the_lower_barrier_on_the_curves_is": {"the electron's": "HSE06 and r²SCAN"}, "the_electron's_capture_is": {"inverted": "HSE06, DD-r²SCAN, HISS and r²SCAN"}, "the_hole's_capture_is": {"inverted": "HSE06, DD-r²SCAN, HISS and r²SCAN"}, "range_of_λ_among_the_hybrids_as_percent_of_its_mean": 10}, "atoms_in_HSE06": {"orbital_that_takes_the_carrier": "By Löwdin's projections at x = 0.5 and one k-point, which can make like atoms differ, it has 74% on Ta1 (mostly d), and 1% on the half of the atoms that is furthest from the defect.", "bonds_and_near_distances_that_change_most_Å_from_+3_to_+2": ["N5–Ta1 2.319 → 2.796", "N7–Ta1 2.719 → 2.442", "Ga6–Ga1 2.493 → 2.606", "Ga5–N5 2.116 → 2.011", "Ga4–N5 2.115 → 2.010", "N4–Ta1 1.962 → 2.060"], "columns": "atom | place at x = 0, in Å from the defect's middle | move to x = 1, in Å | moments at x = 0 and 1, in μB | Bader charges likewise", "nearest_atoms": ["Ta1 | 0.75 0.43 -0.85 | 0.06 0.04 -0.21 | 0.00 0.73 | 2.32 1.98", "Ga1 | -0.75 -0.43 0.85 | 0.16 0.10 -0.09 | 0.00 0.02 | 0.93 0.86", "N1 | -2.31 0.48 1.51 | 0.04 0.00 -0.01 | 0.00 0.00 | -1.69 -1.70", "N2 | -0.74 -2.24 1.51 | 0.02 0.04 -0.01 | 0.00 0.00 | -1.69 -1.70", "N3 | 0.89 -1.49 -1.24 | -0.01 -0.09 -0.05 | 0.00 0.04 | -1.67 -1.69", "N4 | -0.84 1.52 -1.24 | -0.09 0.04 -0.05 | 0.00 0.04 | -1.67 -1.69", "N5 | 0.90 0.52 1.46 | -0.04 -0.02 0.27 | 0.00 0.00 | -1.67 -1.70", "N6 | 2.49 1.43 -1.07 | 0.05 0.03 -0.03 | 0.00 0.00 | -1.69 -1.70", "Ga2 | -0.78 -2.39 -0.64 | 0.01 0.01 0.01 | 0.00 0.01 | 1.66 1.66", "Ga3 | -2.46 0.53 -0.64 | 0.02 0.01 0.01 | 0.00 0.01 | 1.66 1.66", "Ga4 | 1.03 -1.43 2.27 | -0.02 0.01 0.06 | 0.00 0.01 | 1.63 1.65", "Ga5 | -0.72 1.61 2.27 | 0.00 -0.02 0.05 | 0.00 0.01 | 1.63 1.65", "Ga6 | -2.52 -1.45 2.28 | 0.07 0.04 -0.05 | 0.00 0.00 | 1.65 1.66", "N7 | 0.85 0.49 -3.57 | -0.02 -0.01 0.06 | 0.00 0.01 | -1.72 -1.72"]}, "curves_in_HSE06": {"columns": "x | Q in u½Å | the cell's energy in eV above its own minimum, of Ta_i(+3) | of Ta_i(+2). Brackets mark a point that the curve leaves out, as one charge's electrons are changing their state there or before it, and a dash one that wasn't obtained.", "points": ["-1.23 | -5.11 | 2.671 | –", "-0.99 | -4.10 | 1.461 | –", "-0.72 | -2.99 | 0.652 | –", "-0.46 | -1.89 | 0.223 | (0.933)", "0.00 | 0.00 | 0.000 | 0.478", "0.25 | 1.04 | 0.045 | 0.252", "0.50 | 2.08 | 0.158 | 0.107", "0.75 | 3.11 | 0.316 | 0.026", "1.00 | 4.15 | 0.504 | 0.000", "1.58 | 6.55 | 1.039 | 0.153", "2.11 | 8.77 | 1.741 | 0.666", "2.54 | 10.53 | 2.560 | 1.455", "2.94 | 12.20 | 3.690 | 2.650"]}, "host_crystal": {"primitive_cell_Å": ["3.1839 0.0000 0.0000", "-1.5920 2.7574 0.0000", "0.0000 0.0000 5.1846"], "supercell_matrix": [[3, -1, 1], [-2, -3, 2], [1, -2, -2]], "nearest_image_Å": 12.6, "means_over_directions_in_r²SCAN": {"optical_permittivity": 5.43, "static_permittivity": 9.95, "mean_longitudinal_optical_phonon_meV": 91}, "masses_of_one_band_and_valley_in_HSE06": {"electron": {"density_of_states": 0.2, "harmonic_mean": 0.2}, "hole": {"density_of_states": 1.4, "harmonic_mean": 0.51}}}, "notes_on_the_results": {"notes_with_values_in_HSE06_unless_they_name_another_method": ["In Ta_i(+3) the added Ta has taken a site of Ga, and the atom between the sites is the Ga that it ousted.", "The search for starts, in HSE06 or r²SCAN, met a state well under its own lowest Ta_i(+3), at this charge or another, in which the host had rearranged further or another defect had formed. That state wasn't taken as a start.", "In Ta_i(+2) the added Ta has taken a site of Ga, and the atom between the sites is the Ga that it ousted.", "The search for starts, in HSE06 or r²SCAN, met a state a little under its own lowest Ta_i(+2), at this charge or another, in which the host had rearranged further or another defect had formed. That state wasn't taken as a start.", "In DD-r²SCAN and HISS the level stops moving along the line before it reaches the valence band. An excited state, which an extended curve may follow, or other motions could still take it there, so this doesn't show that holes are captured slowly."]}, "run_times": ["HSE06 relaxation and search for lower electronic states in our DFT code, 3 runs (157 atoms): 34 to 42 s each on one H100.", "HSE06 in our DFT code: both charges' relaxations, the points of both curves, and the searches for lower electronic states (157 atoms): 190 s on one H100.", "HSE06 relaxation of the perfect supercell, and band edges in the primitive cell, in our DFT code (156 atoms): 19 s on one H200.", "HSE06 electron–phonon couplings with the band edges in our DFT code (157 atoms): 125 s on one H100.", "DD-r²SCAN in our DFT code: both charges' relaxations, the points of both curves, and the searches for lower electronic states (157 atoms): 227 s on one H100.", "DD-r²SCAN relaxation of the perfect supercell, and band edges in the primitive cell, in our DFT code (156 atoms): 17 s on one H200.", "HISS in our DFT code: both charges' relaxations, the points of both curves, and the searches for lower electronic states (157 atoms): 283 s on one H100.", "HISS relaxation of the perfect supercell, and band edges in the primitive cell, in our DFT code (156 atoms): 28 s on one H200.", "r²SCAN in our DFT code: both charges' relaxations, the points of both curves, and the searches for lower electronic states (157 atoms): 544 s on 32 vCPUs (AMD EPYC).", "r²SCAN relaxation of the perfect supercell, and band edges in the primitive cell, in our DFT code (156 atoms): 12 s on one H200."]}